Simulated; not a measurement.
{"film": "Co", "face": "Co(0001)", "precursor": "Co(Me-amd)2", "co_reactants": ["CH3CH2OH"], "abbreviations": {"HMe-amd": "N,N'-dimethylacetamidine, C4H10N2", "Me-amd": "N,N'-dimethylacetamidinate, C4H9N2"}, "about": "A calculated cycle of thermal atomic layer deposition (ALD), in growth on one face of the film itself, so it says nothing of nucleation on another material. Its values are calculated, and use a measurement only where they say so. The precursor and the process may never have been tried, and volatility wasn't calculated. * marks an adsorbed species, (g) a gas and (s) a solid. Formulas show which atoms are joined, and no multiple bonds.", "caveat": "In rev-vdW-DF2's tests of this slab with Cl, CO and an adatom, a finer k-mesh than the energies' moved an energy of adsorption by up to 0.02 eV (1.2%), a wider cell (where the site was the same) by 0.01 eV (0.7%), and more held layers by 0.02 eV (0.9%), where the percentages are of those energies' mean size. r²SCAN+rVV10 makes the clean slab a stronger magnet than rev-vdW-DF2 does (1.80 μB an atom against 1.67), and can stand apart on it: counted from CH₄ and H₂, it puts a C atom 0.67 eV higher, against at most 0.13 on the pure metals without spin.", "series": ["Thermal ALD on Co(0001) with CH3CH2OH, in which the metal's precursor changes", "Thermal ALD on Co(0001) from Co(Me-amd)2, in which the co-reactant changes", "Thermal ALD from Co(Me-amd)2 and CH3CH2OH, in which the film or its face changes"], "conditions": "Co(Me-amd)2 at 10 Pa for 2 s, then CH3CH2OH at 100 Pa for 10 s, each followed by 5 s in vacuum.", "method": {"slab": "The slab was cut from the crystal at rev-vdW-DF2's lattice (a = 2.478, c = 4.003 Å), and is 6.0 Å thick, with its lowest 50% of atoms held. It's a magnet in rev-vdW-DF2, with up to 1.7 μB on an atom, and the learned potentials that proposed its structures take no spin.", "dft": "Plane-wave PAW DFT in our DFT code. Each adsorbed fragment and each step was calculated alone on a slab about 11 to 14 Å wide. Learned potentials proposed poses and paths, and rev-vdW-DF2 gave the structures and the adsorbates' harmonic vibrations. r²SCAN+rVV10, optB88-vdW and RPBE are single points on those. optB88-vdW is close kin to rev-vdW-DF2, so their agreement shows little. RPBE has no dispersion, and can leave a molecule unbound on those structures, which acts as a false barrier to its landing, so its kinetics means little for bulky precursors.", "network": "The steps were listed by rule: the loss of each ligand, the scissions of small fragments, chosen transfers of H and of ligands, and the ways to volatile products. A step outside that list may be faster. A metal complex or silane that any of our cycles doses is taken only in the pose in which it lands, even where a step makes it on the face. Some have a form that is lower by 0.2 to about 2 eV, so such a step can be far too slow. A larger ligand breaks down only by the one or two routes that a rough search with the learned potential PET-MAD found easiest, and takes H in one order. That choice matters: for one Ru precursor, adding other cycles' carbon fragments cut the growth 7 to 600 times, and the precursor's own deposition thousands of times.", "rates": "Harmonic transition-state theory, on the adsorbates' own modes less a saddle's lowest, with those under 50 cm⁻¹ raised to that, and ideal gases with their full entropy. There's no tunnelling, and equivalent paths count once. Diffusion and a molecule's landing in its adsorbed state are assumed to have no barrier. An atom joins or leaves a solid, with no barrier, as a bare adatom. On a flat face a lone one usually lies well above the solid, so the last ligand may leave more easily at a real step or island. A metal atom can also do so with one of the face's O, as at a kink, and in a further run with one halogen. Either can give etching, which may or may not be real. Where DFT's layers of a compound film's own elements, or of Al or Zn, gather into islands, atoms also pass straight between those and the solids, which can speed etching as well as growth, though a step's values are a lone adatom's. Other atoms first have to leave theirs.", "simulation": "Our own mean-field rate equations, with 15 sites a nm² and nothing fitted to measurements, ran from the clean face for up to 100 cycles. Residues can go on building up for thousands, so even a growth that isn't marked as still changing may later fall, or stop. By-products never return, one with a metal, Si or B but no C or H leaves no faster than its vapour pressure in that functional allows (where it isn't also a reactant, and the calculated solids and 100 Pa of O2 can make it up; RPBE's is often many powers of ten above the others', and can give false etching), and the face keeps its structure. In a cycle, residues stay on top and block the face, and a solid that their chemical potentials favour is only noted. The precursor was also run by itself, on the steps that all its cycles on this face share, and once more with its metal's carbides, nitrides, oxides and phosphides free to grow and one atomic layer of the film within reach. Any carbon of its own can also become graphite, with no barrier, in a third such run, and in no other. In those three its own O, and its N except on a nitride, are crowded as its other fragments are. No other solid has a surface of its own, so the model can miss the growth of an oxide that ends a real window. The cycles ended sooner only where they repeated exactly, or were very slow to integrate. Any others are marked as still changing if their deposit varied by over 5% plus 0.005 atoms a nm² in the last 30, unless they swing. A swing's mean can depend on the time steps. Bare foreign adatoms that are under 1e-20 a site name no solid, unless the face also holds islands of them, or bare carbon chains.", "crowding": "A fragment's binding weakens as in DFT's layers of it, or of one with the same two or more atoms other than H, and steeply beyond the densest, which a small cell can make too sharp for a large ligand. Any other, and NH3, is raised by the layer's spreading pressure times its van der Waals footprint, and if it's volatile by at most its binding. Any attraction in DFT's layers is left out, unless single atoms gather into islands. A gas with a calculated vapour pressure counts as volatile above 1e-4 Pa, a sharp switch that can itself start or stop the growth. Only this cycle's own layers lend their curves, so another cycle on this face may crowd the same fragment differently. A molecule that may lie on top of the layer takes almost no room, so one that evaporates slowly can pile up past a layer. A metal complex's saddle is raised as its reactants are, and any other by the mean of its two sides. There are no hydrogen bonds between unlike species, so NH3 and H2O are hindered too much. In 5678 of our rev-vdW-DF2 calculations of a fragment or a saddle in a layer of another, made after this rule was chosen, the mean rise was 0.52 eV, and 0.80 eV by this rule, whose mean error was 0.50 eV (77% of the rises' mean size). 40% of those layers were of O, CO, Cl or F, and 75% on pure metals. A full layer can jam, since a step's products need their whole size in it, which can give a false lack of growth. Growth can be very sensitive to those sizes: making one residue 7% smaller cut one cycle's a hundredfold, and giving fragments that differ only in H their own sizes, in place of one, moved some onsets by over 200 K, in several functionals alike. The model also assumes that H crowds only H, that bare metal atoms crowd only each other, that a co-reactant's own O, N, halogen, Si, B, Al or Zn species crowd only each other (but for O beside a halide or oxide precursor), and that all the rest crowd each other. In DFT's layers those groups do crowd each other. The assumption stands in for a real layer's defects and for reactions on top of it, so the groups' amounts can add up to more than a real face holds. One further run has a single group. Where a layer was calculated in two cells, and its lone fragment binds more strongly in the wider one than in the narrower, that gain is left out, as is any smaller repulsion."}, "checks_against_measurements": ["This model missed our pass mark against published processes (70% of each outcome right, and temperatures within 50 K, better than guessing their median and 75% in order). So did an earlier version, whose cases guided its changes. It ran at its own doses, on flat faces, and is fitted to no case, but wasn't built blind to any. Growth counted, self-limited or not, at any temperature that the paper tried, unless one foreign solid stayed favoured. The figures are rev-vdW-DF2's. Its new cases are too few for a pass. Of 6 processes that grew the metal, it grew it in 3, but all of those are just old cases with one more dose. In 6 that grew an oxide or a nitride, it grew no metal, but nothing else either. For 7 precursors, its temperatures of decomposition were a mean 219 K from the published ones (42% of the absolute temperature; +162 K with its sign), or 120 K (23%; +40 K) if their carbon can become graphite, against 85 K for guessing their median. Many of the published ones are only upper bounds, and one is disputed. On the old cases, which are no test of the changes, it grew the metal in 19 of the 24 that did (RPBE in 4, and rev-vdW-DF2 in 2 if every adsorbate crowds every other), and wrongly in 3 of the 11 that didn't. It was off by 78 K (16%; +58 K) in 18 lowest reported temperatures of growth, against 47 K for guessing, and by 267 K (50%; +255 K) in 8 of decomposition, or 126 K (24%; +37 K) with graphite, against 86 K. Temperatures outside 50 to 650 °C count as those ends, and without graphite 9 of the 15 precursors didn't decompose below 650 °C. Most of the processes that grew the metal burn the ligands of Ru, Rh or Ir, and none confirms the model's growth from a chloride, or of a silicide or an aluminide.", "The model also missed our pass mark on published processes for Co, Cu, Ni, Pt, W and four nitrides, with no silicide or aluminide among them. They were listed beforehand, but the model was then changed after runs on closely related cycles, and a few weren't calculated. In rev-vdW-DF2 it grew the metal in 13 of 15 that did (7 if every adsorbate crowds every other, and 4 in RPBE), though two of those were only a Cu precursor's own decomposition. The count stayed at 13 until more of nitrogen's steps were added, which made it 14, but that came after these results had been seen, so the gain is no test. It grew the metal in just 2 of 12 more that had been set aside as poorer tests. It grew a conducting nitride in 2 of 10 that did, and only from 450 °C. Of 28 that gave an oxide, another nitride or nothing, it wrongly grew the conductor in 11 (4 with that crowding), and nothing in 14. With O₂ or O₃ as the only co-reactant, all 12 processes of Co, Cu, Ni and W really gave oxides, but it gave the metal in 7. It was off by a mean 122 K (23% of the absolute temperature; +89 K with its sign) in 11 lowest reported temperatures of growth, most of all on the nitrides, against 79 K for guessing their median. In 11 temperatures of decomposition, many only bounds and none on Cu or Ni, it was off by 264 K (51%; +264 K), or 135 K (26%; +84 K) with graphite, against 66 K. Those figures count as 650 °C the 2 that didn't grow below that, and the 7 that didn't decompose (1 with graphite).", "Against the tabulated enthalpies of 26 whole reactions of 12 precursors (halides, carbonyls and RuO₄), for each molecule of precursor, the mean absolute error was 1.57 eV (47% of the mean size) in rev-vdW-DF2, 1.59 (47%) in r²SCAN+rVV10, 1.94 (57%) in optB88-vdW and 1.76 (52%) in RPBE. Every one was too far uphill in every method, so the methods' spread doesn't show this error. VASP repeated three of them in all but RPBE, and was a further 0.05 to 0.36 eV uphill (2% to 13% of the error). In rev-vdW-DF2, 93 differences between them of over 0.3 eV (5.1 on average) were 15% off, and 95% had the right sign. So rev-vdW-DF2 missed our pass mark (0.5 eV and 15%). For 3 that burn two precursors' ligands, the mean absolute error was 5.53 eV (8.9% of the mean size) in rev-vdW-DF2, 4.46 (7.1%) in r²SCAN+rVV10, 5.67 (9.1%) in optB88-vdW and 4.88 (7.8%) in RPBE. So rev-vdW-DF2 missed our pass mark (the same).", "Against 15 barriers of small molecules on Ru, Rh, Ir and NiAl, derived from measurements (three are those of functionals that match molecular beams, one of them RPBE), the mean absolute error was 0.41 eV (46% of the mean size) in rev-vdW-DF2, 0.50 (55%) in r²SCAN+rVV10, 0.35 (39%) in optB88-vdW and 0.16 (18%) in RPBE. On average rev-vdW-DF2 put the 7 from the gas 0.56 eV (77%) too low, the 5 splittings on the surface 0.29 eV (31%) too low and the 3 recombinations 0.28 eV (22%) too high. In rev-vdW-DF2, 29 differences between them of over 0.2 eV (0.87 on average) were 58% off, and 86% had the right sign. So rev-vdW-DF2 missed our pass mark (0.2 eV and 25%, with differences under 50% off and 85% right in sign). RPBE met it. Trends between faces are barely tested. No measured case had a halogen, a precursor or a large ligand, or was on Mo or a silicide.", "Against 9 binding energies of H, O and small molecules on Ru, Rh and Ir, derived from measurements, the mean absolute error was 0.33 eV (29% of the mean size) in rev-vdW-DF2, 0.49 (43%) in r²SCAN+rVV10, 0.33 (29%) in optB88-vdW and 0.29 (25%) in RPBE. In rev-vdW-DF2, all of them were too strong. RPBE's error is mostly that of NH₃ and two alkanes, which it binds too weakly or not at all. In rev-vdW-DF2, 7 differences between them of over 0.2 eV (0.61 on average) were 25% off, and 100% had the right sign. So rev-vdW-DF2 missed our pass mark (0.2 eV and 25%, with differences under 50% off and 85% right in sign). Trends between faces are barely tested. No measured case had a halogen, a precursor or a large ligand, or was on Mo or a compound."], "this_network": {"fragments": 78, "steps": {"with a saddle": 121, "with no saddle on their lowest proposed path": 2, "with an estimated top": 1, "left out for want of a value": 1}, "layers": 17, "left_out": ["CH3NH2* → CH3* + NH2*"]}, "how_steps_are_given": "Each functional's list is the reaction energy and the barrier (electronic, in eV), and log10 of the rate constant per second at 200, 300 and 400 °C. All are for the bare face, and count from reactants that lie apart, so crowding changes them. A rate is the constant times each reactant's coverage, and a landing's is for one site at its dose's pressure. The bonds and the prefactor are rev-vdW-DF2's, and the prefactor goes with the electronic barrier at 300 °C. The lists of fastest steps rank only scissions, chosen transfers and desorption, and not additions or most other reverse steps, which may be faster.", "cycle": {"simulation": "rev-vdW-DF2's at 400 °C", "outcome": "no growth of Co, with solid C favoured", "route": "A closed route for one unit of film, which doesn't run at any useful rate. It's pieced together from the commonest steps in any of that simulation's cycles, with a preference for taking up a co-reactant and for ordinary by-products.", "net": {"reaction": "Co(Me-amd)2(g) + 7 CH3CH2OH(g) → Co(s) + 7 CH3CHO(g) + 2 N2(g) + 8 CH4(g)", "electronic energy, and free energy at 200, 300 and 400 °C with each gas at 1 bar, in eV": {"rev-vdW-DF2": [-1.1, -8.35, -9.6, -10.85], "r²SCAN+rVV10": [-0.66, -7.91, -9.17, -10.41], "optB88-vdW": [-1.39, -8.64, -9.9, -11.15], "RPBE": [-3.61, -10.86, -12.12, -13.37]}, "agreement": "The functionals agree on the sign at 300 °C, where they differ by up to 2.95 eV, or 29% of its mean size.", "by_other_methods": {"about": "Enthalpy at 298 K, partly from measurement. The gases and the solid's free atoms are in each method, in Gaussians, with rev-vdW-DF2's vibrations. The atoms condense by their elements' measured enthalpies of sublimation (CRC Handbook, 2000), and a compound forms from its elements in rev-vdW-DF2. It has no spin–orbit coupling, whose lowering of a heavy atom would put deposition further downhill. No rate or simulation uses it. Against the tabulated enthalpies of 12 reductions of gaseous halides and oxides by H₂, the mean absolute error was 0.46 eV (20% of the mean size) in ωB97M-V, 0.55 (23%) in ωB97M(2) and 0.35 (15%) in CCSD(T). So ωB97M-V missed our pass mark (0.5 eV and 15%). On the 26 reactions by which the slabs' methods were checked, the mean absolute error was 0.72 eV (21% of the mean size) in ωB97M-V, 0.85 (25%) in ωB97M(2) and 0.32 (9.4%) in CCSD(T). On the 3 that burn ligands, the mean absolute error was 1.68 eV (2.7% of the mean size) in ωB97M-V, 1.68 (2.7%) in ωB97M(2) and 0.32 (2.1%) in CCSD(T) (on the 1 that gave a value). No scored case had Rh or Ir. The double hybrid ωB97M(2) can break down on Ni and Co complexes: it gives 4.0 eV for Ni(CO)4 → Ni + 4 CO, over twice CCSD(T)'s 1.9. No scored case had Co.", "enthalpy_at_25_°C_eV": {"ωB97M-V": -2.46, "ωB97M(2)": -2.62}}}, "doses": [{"dose": "Co(Me-amd)2", "sum": "Co(Me-amd)2(g) + 14 CHC* → Co(s) + 2 N2(g) + 8 CH4(g) + 28 C*", "steps": [{"step": "Co(Me-amd)2(g) → Co(Me-amd)2*", "rev-vdW-DF2": [-3.46, 0.0, 3.7, 3.7, 3.7], "r²SCAN+rVV10": [-3.56, 0.0, 3.7, 3.7, 3.7], "optB88-vdW": [-3.42, 0.0, 3.7, 3.7, 3.7], "RPBE": [0.11, 0.11, -9.7, -9.4, -9.1]}, {"step": "Co(Me-amd)2* → Co(CH3NC(CH3)NCH2)(Me-amd)* + H*", "rev-vdW-DF2": [-0.06, 0.66, 7.4, 8.3, 9.0], "r²SCAN+rVV10": [0.13, 0.83, 5.5, 6.8, 7.7], "optB88-vdW": [0.06, 0.78, 6.1, 7.3, 8.1], "RPBE": [0.32, 1.0, 3.8, 5.4, 6.5], "bonds_at_the_saddle": "C–H 1.49 Å", "log10_prefactor": 14.2}, {"step": "Co(CH3NC(CH3)NCH2)(Me-amd)* → Co(Me-amd)* + CH3NC(CH3)NCH2*", "rev-vdW-DF2": [0.12, 0.94, 4.4, 6.2, 7.4], "r²SCAN+rVV10": [-0.26, 0.5, 9.1, 10.0, 10.7], "optB88-vdW": [0.0, 0.89, 4.9, 6.6, 7.7], "RPBE": [-0.83, 0.72, 6.8, 8.1, 9.1], "bonds_at_the_saddle": "Co–N 3.36 Å", "log10_prefactor": 14.4}, {"step": "Co(Me-amd)* → Co* + Me-amd*", "rev-vdW-DF2": [0.01, 0.22, 10.8, 11.1, 11.4], "r²SCAN+rVV10": [-0.04, 0.31, 9.8, 10.4, 10.8], "optB88-vdW": [0.03, 0.2, 11.0, 11.3, 11.6], "RPBE": [0.01, 0.17, 11.2, 11.5, 11.7], "bonds_at_the_saddle": "Co–N 2.85 Å", "log10_prefactor": 13.1}, {"step": "Me-amd* → CH3NC(CH3)NCH2* + H*", "rev-vdW-DF2": [-0.08, 0.61, 8.0, 8.9, 9.5], "r²SCAN+rVV10": [0.13, 0.75, 6.4, 7.6, 8.4], "optB88-vdW": [-0.01, 0.71, 6.9, 8.0, 8.8], "RPBE": [0.08, 0.76, 6.4, 7.5, 8.4], "bonds_at_the_saddle": "C–H 1.53 Å", "log10_prefactor": 14.2}, {"step": "CH3NC(CH3)NCH2* → CH3NC(CH3)NCH* + H*", "times": "2", "rev-vdW-DF2": [-0.24, 0.3, 11.1, 11.5, 11.8], "r²SCAN+rVV10": [-0.26, 0.26, 11.6, 11.9, 12.1], "optB88-vdW": [-0.15, 0.42, 9.9, 10.5, 10.9], "RPBE": [-0.13, 0.43, 9.8, 10.4, 10.8], "bonds_at_the_saddle": "C–H 1.58 Å", "log10_prefactor": 14.2}, {"step": "CH3NC(CH3)NCH* → CH3NC(CH3)NC* + H*", "times": "2", "rev-vdW-DF2": [-0.18, 1.0, 3.0, 4.6, 5.7], "r²SCAN+rVV10": [-0.09, 1.31, -0.3, 1.9, 3.4], "optB88-vdW": [-0.19, 1.11, 1.9, 3.7, 4.9], "RPBE": [-0.34, 1.42, -1.4, 0.9, 2.6], "bonds_at_the_saddle": "C–H 1.62 Å", "log10_prefactor": 13.4}, {"step": "CH3NC(CH3)NC* → CH2NC(CH3)NC* + H*", "times": "2", "rev-vdW-DF2": [0.01, 0.74, 5.8, 7.0, 7.8], "r²SCAN+rVV10": [-0.23, 0.78, 5.4, 6.6, 7.5], "optB88-vdW": [0.17, 0.86, 4.5, 5.9, 6.8], "RPBE": [0.43, 0.99, 3.1, 4.7, 5.8], "bonds_at_the_saddle": "C–H 1.54 Å", "log10_prefactor": 13.5}, {"step": "CH2NC(CH3)NC* → CHNC(CH3)NC* + H*", "times": "2", "rev-vdW-DF2": [-0.24, 0.38, 10.2, 10.7, 11.1], "r²SCAN+rVV10": [0.02, 0.54, 8.5, 9.3, 9.9], "optB88-vdW": [-0.21, 0.42, 9.7, 10.3, 10.8], "RPBE": [-0.25, 0.46, 9.3, 10.0, 10.5], "bonds_at_the_saddle": "C–H 1.59 Å", "log10_prefactor": 14.0}, {"step": "CHNC(CH3)NC* → CNC(CH3)NC* + H*", "times": "2", "rev-vdW-DF2": [-0.55, 0.23, 12.5, 12.8, 13.0], "r²SCAN+rVV10": [-0.6, 0.12, 13.0, 13.1, 13.1], "optB88-vdW": [-0.53, 0.27, 12.1, 12.4, 12.7], "RPBE": [-0.7, 0.07, 13.0, 13.1, 13.1], "bonds_at_the_saddle": "C–H 1.39 Å", "log10_prefactor": 14.8}, {"step": "CNC(CH3)NC* → CNC(CH2)NC* + H*", "times": "2", "rev-vdW-DF2": [0.61, 1.38, -1.5, 0.8, 2.4], "r²SCAN+rVV10": [0.6, 1.53, -3.1, -0.5, 1.3], "optB88-vdW": [0.64, 1.55, -3.3, -0.7, 1.1], "RPBE": [0.74, 2.1, -9.2, -5.5, -3.0], "bonds_at_the_saddle": "C–H 1.53 Å", "log10_prefactor": 13.0}, {"step": "CNC(CH2)NC* → CH2CNC* + CN*", "times": "2", "rev-vdW-DF2": [0.28, 1.16, 0.7, 2.7, 4.1], "r²SCAN+rVV10": [0.17, 1.3, -0.8, 1.5, 3.1], "optB88-vdW": [0.38, 1.28, -0.6, 1.7, 3.2], "RPBE": [0.86, 1.76, -5.8, -2.6, -0.4], "bonds_at_the_saddle": "N–C 1.98 Å", "log10_prefactor": 12.9}, {"step": "CH2CNC* → CH2C* + CN*", "times": "2", "rev-vdW-DF2": [-0.82, 0.32, 10.4, 11.0, 11.4], "r²SCAN+rVV10": [-1.02, 0.19, 11.8, 12.2, 12.4], "optB88-vdW": [-0.85, 0.3, 10.6, 11.2, 11.6], "RPBE": [-0.83, 0.27, 11.0, 11.5, 11.8], "bonds_at_the_saddle": "N–C 1.78 Å", "log10_prefactor": 13.9}, {"step": "CH2C* → CHC* + H*", "times": "2", "rev-vdW-DF2": [-0.21, 0.66, 7.3, 8.3, 8.9], "r²SCAN+rVV10": [-0.42, 0.54, 8.5, 9.3, 9.8], "optB88-vdW": [-0.1, 0.79, 5.9, 7.1, 8.0], "RPBE": [-0.03, 0.85, 5.3, 6.6, 7.5], "bonds_at_the_saddle": "C–H 1.37 Å", "log10_prefactor": 14.0}, {"step": "CHC* → C2* + H*", "times": "16", "rev-vdW-DF2": [0.48, 1.22, 1.7, 3.8, 5.3], "r²SCAN+rVV10": [0.34, 1.28, 1.1, 3.3, 4.9], "optB88-vdW": [0.49, 1.25, 1.4, 3.5, 5.1], "RPBE": [0.53, 1.31, 0.8, 3.1, 4.7], "bonds_at_the_saddle": "C–H 1.69 Å", "log10_prefactor": 14.6}, {"step": "CN* + H* → HCN*", "times": "4", "rev-vdW-DF2": [-0.03, 0.89, 4.2, 5.9, 7.0], "r²SCAN+rVV10": [0.04, 1.07, 2.4, 4.3, 5.7], "optB88-vdW": [-0.03, 0.91, 4.0, 5.7, 6.9], "RPBE": [-0.04, 0.91, 4.0, 5.7, 6.9], "bonds_at_the_saddle": "C–H 1.60 Å", "log10_prefactor": 13.7}, {"step": "HCN* → CH* + N*", "times": "4", "rev-vdW-DF2": [-0.03, 1.21, 0.3, 2.5, 4.1], "r²SCAN+rVV10": [0.79, 1.7, -4.9, -1.8, 0.4], "optB88-vdW": [-0.06, 1.2, 0.4, 2.6, 4.1], "RPBE": [0.16, 1.31, -0.8, 1.6, 3.3], "bonds_at_the_saddle": "C–N 1.89 Å", "log10_prefactor": 13.1}, {"step": "C2* → 2 C*", "times": "16", "rev-vdW-DF2": [0.29, 1.45, -2.0, 0.7, 2.5], "r²SCAN+rVV10": [1.29, 2.15, -9.4, -5.5, -2.7], "optB88-vdW": [0.31, 1.49, -2.4, 0.3, 2.2], "RPBE": [0.58, 1.64, -4.0, -1.0, 1.1], "bonds_at_the_saddle": "C–C 1.90 Å", "log10_prefactor": 13.4}, {"step": "C* + H* → CH*", "times": "4", "rev-vdW-DF2": [-0.28, 0.75, 5.6, 7.0, 8.0], "r²SCAN+rVV10": [-0.4, 0.82, 4.9, 6.4, 7.5], "optB88-vdW": [-0.33, 0.76, 5.5, 7.0, 8.0], "RPBE": [-0.44, 0.75, 5.6, 7.0, 8.0], "bonds_at_the_saddle": "C–H 1.66 Å", "log10_prefactor": 13.7}, {"step": "CH* + H* → CH2*", "times": "8", "rev-vdW-DF2": [0.38, 0.57, 7.3, 8.4, 9.1], "r²SCAN+rVV10": [0.24, 0.61, 6.9, 8.0, 8.8], "optB88-vdW": [0.37, 0.59, 7.1, 8.2, 9.0], "RPBE": [0.31, 0.56, 7.4, 8.4, 9.2], "bonds_at_the_saddle": "C–H 1.58 Å", "log10_prefactor": 13.4}, {"step": "CH2* + H* → CH3*", "times": "8", "rev-vdW-DF2": [-0.1, 0.55, 7.5, 8.6, 9.4], "r²SCAN+rVV10": [-0.29, 0.56, 7.5, 8.6, 9.3], "optB88-vdW": [-0.14, 0.55, 7.5, 8.6, 9.4], "RPBE": [-0.22, 0.55, 7.6, 8.7, 9.4], "bonds_at_the_saddle": "C–H 1.71 Å", "log10_prefactor": 13.5}, {"step": "CH3* + H* → CH4*", "times": "8", "rev-vdW-DF2": [0.22, 1.1, 2.5, 4.6, 6.1], "r²SCAN+rVV10": [0.35, 1.29, 0.4, 2.9, 4.7], "optB88-vdW": [0.06, 1.04, 3.2, 5.2, 6.6], "RPBE": [-0.34, 0.93, 4.4, 6.2, 7.5], "bonds_at_the_saddle": "C–H 1.57 Å", "log10_prefactor": 14.3}, {"step": "CH4* → CH4(g)", "times": "8", "rev-vdW-DF2": [0.13, 0.13, 11.5, 11.5, 11.5], "r²SCAN+rVV10": [0.16, 0.16, 11.1, 11.2, 11.2], "optB88-vdW": [0.17, 0.17, 11.0, 11.1, 11.2], "RPBE": [-0.06, 0.0, 13.0, 13.1, 12.9], "log10_prefactor": 12.6}, {"step": "2 N* → N2*", "times": "2", "rev-vdW-DF2": [0.59, 2.22, -9.6, -5.5, -2.6], "r²SCAN+rVV10": [-0.26, 1.71, -4.2, -1.0, 1.2], "optB88-vdW": [0.5, 2.23, -9.8, -5.6, -2.7], "RPBE": [-0.18, 2.02, -7.4, -3.7, -1.1], "bonds_at_the_saddle": "N–N 1.77 Å", "log10_prefactor": 14.0}, {"step": "N2* → N2(g)", "times": "2", "rev-vdW-DF2": [0.58, 0.58, 9.7, 10.6, 11.2], "r²SCAN+rVV10": [0.59, 0.59, 9.5, 10.5, 11.1], "optB88-vdW": [0.57, 0.57, 9.7, 10.6, 11.2], "RPBE": [0.12, 0.12, 13.0, 13.1, 13.1], "log10_prefactor": 15.7}, {"step": "Co* → Co(s)", "reaction_energy_eV": {"rev-vdW-DF2": -1.03, "r²SCAN+rVV10": -0.95, "optB88-vdW": -0.98, "RPBE": -0.94}}]}, {"dose": "CH3CH2OH", "sum": "7 CH3CH2OH(g) + 28 C* → 7 CH3CHO(g) + 14 CHC*", "steps": [{"step": "CH3CH2OH(g) → CH3CH2OH*", "times": "7", "rev-vdW-DF2": [-0.64, 0.0, 5.1, 5.0, 5.0], "r²SCAN+rVV10": [-0.78, 0.0, 5.1, 5.0, 5.0], "optB88-vdW": [-0.7, 0.0, 5.1, 5.0, 5.0], "RPBE": [0.07, 0.07, 0.5, 0.9, 1.2]}, {"step": "CH3CH2OH* → CH3CH2O* + H*", "times": "7", "rev-vdW-DF2": [-0.85, 0.73, 6.7, 7.8, 8.6], "r²SCAN+rVV10": [-1.09, 0.58, 8.4, 9.2, 9.7], "optB88-vdW": [-0.82, 0.79, 6.2, 7.3, 8.1], "RPBE": [-0.57, 0.88, 5.1, 6.5, 7.4], "bonds_at_the_saddle": "O–H 1.24 Å", "log10_prefactor": 14.2}, {"step": "CH3CH2O* → CH3CHO* + H*", "times": "7", "rev-vdW-DF2": [0.31, 0.85, 5.4, 6.7, 7.6], "r²SCAN+rVV10": [0.35, 0.84, 5.4, 6.8, 7.7], "optB88-vdW": [0.4, 0.95, 4.3, 5.8, 6.9], "RPBE": [0.53, 1.04, 3.4, 5.0, 6.2], "bonds_at_the_saddle": "C–H 1.55 Å", "log10_prefactor": 14.2}, {"step": "CH3CHO* → CH3CHO(g)", "times": "7", "rev-vdW-DF2": [0.97, 0.97, 8.0, 9.7, 10.8], "r²SCAN+rVV10": [1.27, 1.27, 4.8, 7.0, 8.5], "optB88-vdW": [0.97, 0.97, 8.0, 9.6, 10.8], "RPBE": [-0.06, 0.0, 13.0, 13.1, 13.1], "log10_prefactor": 18.2}, {"step": "2 C* → C2*", "times": "14", "rev-vdW-DF2": [-0.29, 1.16, 1.1, 3.2, 4.8], "r²SCAN+rVV10": [-1.29, 0.87, 4.3, 5.9, 7.0], "optB88-vdW": [-0.31, 1.18, 0.9, 3.1, 4.6], "RPBE": [-0.58, 1.06, 2.2, 4.2, 5.5], "bonds_at_the_saddle": "C–C 1.90 Å", "log10_prefactor": 13.5}, {"step": "C2* + H* → CHC*", "times": "14", "rev-vdW-DF2": [-0.48, 0.74, 5.9, 7.3, 8.3], "r²SCAN+rVV10": [-0.34, 0.94, 3.8, 5.6, 6.8], "optB88-vdW": [-0.49, 0.76, 5.7, 7.1, 8.1], "RPBE": [-0.53, 0.78, 5.5, 7.0, 8.0], "bonds_at_the_saddle": "C–H 1.69 Å", "log10_prefactor": 13.9}]}]}, "competing_reactions": {"fastest_steps_of_each_reactant_and_ligand": {"Co(Me-amd)2*": [{"step": "Co(Me-amd)2* → Co(CH3NC(CH3)NCH2)(Me-amd)* + H*", "values": "as above"}, {"step": "Co(Me-amd)2* → Co(Me-amd)* + Me-amd*", "rev-vdW-DF2": [0.13, 1.0, 4.1, 5.9, 7.2], "r²SCAN+rVV10": [-0.25, 0.67, 7.6, 8.8, 9.6], "optB88-vdW": [0.07, 0.94, 4.6, 6.4, 7.6], "RPBE": [-0.59, 0.7, 7.3, 8.5, 9.4], "bonds_at_the_saddle": "Co–N 2.70 Å", "log10_prefactor": 14.7}, {"step": "Co(Me-amd)2* + H* → Co(Me-amd)* + HMe-amd*", "rev-vdW-DF2": [0.54, 1.95, -5.2, -1.6, 0.9], "r²SCAN+rVV10": [0.25, 1.79, -3.4, -0.2, 2.1], "optB88-vdW": [0.5, 1.93, -4.9, -1.4, 1.1], "RPBE": [-0.04, 1.48, -0.2, 2.5, 4.4], "bonds_at_the_saddle": "Co–N 3.67 Å, N–H 1.38 Å", "log10_prefactor": 15.6}, {"step": "Co(Me-amd)2* → Co(Me-amd)2(g)", "rev-vdW-DF2": [3.46, 3.46, -11.6, -5.3, -0.8], "r²SCAN+rVV10": [3.56, 3.56, -12.6, -6.1, -1.6], "optB88-vdW": [3.42, 3.42, -11.2, -4.9, -0.5], "RPBE": [-0.11, 0.0, 13.0, 13.1, 13.1], "log10_prefactor": 25.2}], "CH3CH2OH*": [{"step": "Me-amd* + CH3CH2OH* → HMe-amd* + CH3CH2O*", "rev-vdW-DF2": [-0.44, 0.1, 11.5, 11.5, 11.5], "r²SCAN+rVV10": [-0.59, 0.15, 11.0, 11.1, 11.1], "optB88-vdW": [-0.39, 0.07, 11.9, 11.8, 11.7], "RPBE": [-0.02, 0.35, 8.9, 9.3, 9.6], "bonds_at_the_saddle": "O–H 1.16 Å, N–H 1.33 Å", "log10_prefactor": 12.4}, {"step": "CH3CH2OH* → CH3CH2OH(g)", "rev-vdW-DF2": [0.64, 0.64, 10.0, 11.0, 11.7], "r²SCAN+rVV10": [0.78, 0.78, 8.5, 9.8, 10.6], "optB88-vdW": [0.7, 0.7, 9.4, 10.5, 11.2], "RPBE": [-0.07, 0.0, 13.0, 13.1, 13.1], "log10_prefactor": 16.7}, {"step": "CH3CH2OH* → CH3CH2O* + H*", "values": "as above"}], "Me-amd*": [{"step": "Me-amd* + CH3CH2OH* → HMe-amd* + CH3CH2O*", "values": "as above"}, {"step": "Me-amd* → CH3NC(CH3)NCH2* + H*", "values": "as above"}]}, "the_precursor_alone": {"about": "One dose and purge of the precursor on the clean face at 400 °C, in rev-vdW-DF2's simulation.", "gases_given_off_less_taken_up_per_nm2": {"H2(g)": 25, "HCN(g)": 14, "Co(Me-amd)2(g)": -3.5}, "left_on_each_nm2": {"C*": 14, "C2*": 0.052}, "one_of_its_routes": "Co(Me-amd)2(g) → Co(s) + 4 HCN(g) + 7 H2(g) + 4 C*", "steps": [{"step": "Co(Me-amd)2(g) → Co(Me-amd)2*", "values": "as above"}, {"step": "Co(Me-amd)2* → Co(CH3NC(CH3)NCH2)(Me-amd)* + H*", "values": "as above"}, {"step": "Co(CH3NC(CH3)NCH2)(Me-amd)* → Co(Me-amd)* + CH3NC(CH3)NCH2*", "values": "as above"}, {"step": "Co(Me-amd)* → Co* + Me-amd*", "values": "as above"}, {"step": "Me-amd* → CH3NC(CH3)NCH2* + H*", "values": "as above"}, {"step": "CH3NC(CH3)NCH2* → CH3NC(CH3)NCH* + H*", "times": "2", "values": "as above"}, {"step": "CH3NC(CH3)NCH* → CH3NC(CH3)NC* + H*", "times": "2", "values": "as above"}, {"step": "CH3NC(CH3)NC* → CH2NC(CH3)NC* + H*", "times": "2", "values": "as above"}, {"step": "CH2NC(CH3)NC* → CHNC(CH3)NC* + H*", "times": "2", "values": "as above"}, {"step": "CHNC(CH3)NC* → CNC(CH3)NC* + H*", "times": "2", "values": "as above"}, {"step": "CNC(CH3)NC* → CNC(CH2)NC* + H*", "times": "2", "values": "as above"}, {"step": "CNC(CH2)NC* → CH2CNC* + CN*", "times": "2", "values": "as above"}, {"step": "CH2CNC* → CH2C* + CN*", "times": "2", "values": "as above"}, {"step": "CH2C* → CHC* + H*", "times": "2", "values": "as above"}, {"step": "CHC* → CH* + C*", "times": "2", "rev-vdW-DF2": [0.49, 1.36, -1.0, 1.4, 3.2], "r²SCAN+rVV10": [1.23, 1.84, -6.2, -2.9, -0.5], "optB88-vdW": [0.47, 1.36, -1.1, 1.3, 3.1], "RPBE": [0.66, 1.48, -2.4, 0.3, 2.2], "bonds_at_the_saddle": "C–C 1.91 Å", "log10_prefactor": 13.3}, {"step": "CH* → C* + H*", "times": "2", "rev-vdW-DF2": [0.28, 1.03, 3.3, 5.1, 6.3], "r²SCAN+rVV10": [0.4, 1.22, 1.3, 3.4, 4.9], "optB88-vdW": [0.33, 1.09, 2.7, 4.5, 5.9], "RPBE": [0.44, 1.2, 1.6, 3.6, 5.1], "bonds_at_the_saddle": "C–H 1.66 Å", "log10_prefactor": 14.2}, {"step": "CN* + H* → HCN*", "times": "4", "values": "as above"}, {"step": "HCN* → HCN(g)", "times": "4", "rev-vdW-DF2": [1.91, 1.91, -3.1, 0.4, 2.8], "r²SCAN+rVV10": [2.08, 2.08, -4.9, -1.1, 1.5], "optB88-vdW": [1.76, 1.76, -1.4, 1.7, 3.9], "RPBE": [1.01, 1.01, 6.5, 8.3, 9.5], "log10_prefactor": 17.2}, {"step": "2 H* → H2*, with no saddle by assumption", "times": "7", "note": "Many starts of H2* fell apart as they relaxed on the learned potential PET-MAD, so the simulation lets it split and rejoin with no saddle, beside any path that has one. DFT didn't test that.", "reaction_energy_eV": {"rev-vdW-DF2": 0.81, "r²SCAN+rVV10": 0.94, "optB88-vdW": 0.78, "RPBE": 0.78}}, {"step": "H2* → H2(g)", "times": "7", "rev-vdW-DF2": [0.29, 0.29, 11.6, 12.0, 12.3], "r²SCAN+rVV10": [0.34, 0.34, 11.0, 11.6, 11.9], "optB88-vdW": [0.22, 0.22, 12.4, 12.7, 12.9], "RPBE": [0.02, 0.02, 13.0, 13.1, 13.1], "log10_prefactor": 14.6}, {"step": "Co* → Co(s)", "values": "as above"}]}, "by_thermodynamics": {"about": "Each reactant's most favourable overall reaction by itself or with the film, whatever its rate, among the calculated solids and this network's gases, by rev-vdW-DF2's free energy at 300 °C.", "Co(Me-amd)2": {"reaction": "Co(Me-amd)2(g) → Co(s) + 7/2 C(s) + 2 N2(g) + 9/2 CH4(g)", "electronic energy, and free energy at 200, 300 and 400 °C with each gas at 1 bar, in eV": {"rev-vdW-DF2": [-3.82, -7.5, -8.17, -8.82], "r²SCAN+rVV10": [-3.8, -7.48, -8.15, -8.8], "optB88-vdW": [-3.9, -7.58, -8.25, -8.9], "RPBE": [-4.54, -8.22, -8.89, -9.55]}, "agreement": "The functionals agree on the sign at 300 °C, where they differ by up to 0.74 eV, or 9% of its mean size."}, "CH3CH2OH": {"reaction": "CH3CH2OH(g) → 1/2 CO2(g) + 3/2 CH4(g)", "electronic energy, and free energy at 200, 300 and 400 °C with each gas at 1 bar, in eV": {"rev-vdW-DF2": [-0.68, -1.36, -1.48, -1.6], "r²SCAN+rVV10": [-0.68, -1.36, -1.48, -1.6], "optB88-vdW": [-0.71, -1.4, -1.52, -1.63], "RPBE": [-0.92, -1.61, -1.72, -1.84]}, "agreement": "The functionals agree on the sign at 300 °C, where they differ by up to 0.24 eV, or 15% of its mean size."}}, "decomposition_in_the_gas": {"method": "Single points in Gaussian bases in our DFT code, on PBE0-D3(BJ) structures, for the single steps that a search with the learned potential OrbMol-v2 found likeliest. Saddles have transition-state theory's rates, and bonds that break without one a ceiling, from rejoining at every collision. The rates are for 10 Pa of the vapour in 100 Pa of N2, and are forward ones alone, so less is lost where the products rejoin. Surfaces, chains and routes of several steps aren't counted, and can be far faster. Against 5 measured rates of silanes' and aluminium alkyls' eliminations at high pressure, the rates were off by a mean factor of 18.1 in ωB97M-V, 19.8 in PBE0-D3(BJ) and 86.0 in r²SCAN-D4. As free-energy barriers, in ωB97M-V, 8 differences between them of over 0.2 eV (0.68 on average) were 29% off, and 100% had the right sign. So ωB97M-V missed our pass mark (tenfold, with differences under 50% off and 85% right in sign). No transition metal's rate was checked, nor the slowing at low pressure. These rates aren't in the simulation.", "Co(Me-amd)2": {"fastest_at_400_°C": "Co(Me-amd)2 → CoH(Me-amd) + CH3NC(CH3)NCH2", "log10 of a ceiling on the calculated channels' forward rate per second at 200, 300 and 400 °C": {"ωB97M-V": [-8.4, -3.3, 0.2], "PBE0-D3(BJ)": [-9.8, -4.4, -0.7], "r²SCAN-D4": [-8.3, -3.6, -0.1], "ωB97M(2)": [-9.2, -4.0, -0.3]}}, "CH3CH2OH": {"fastest_at_400_°C": "CH3CH2OH → C2H4 + H2O", "log10 of the calculated channels' forward rate per second at 200, 300 and 400 °C": {"ωB97M-V": [-16.4, -11.2, -7.5], "PBE0-D3(BJ)": [-16.1, -10.9, -7.2], "r²SCAN-D4": [-14.7, -9.7, -6.2], "ωB97M(2)": [-16.9, -11.6, -7.8], "CCSD(T)": [-17.1, -11.8, -7.9]}}}}, "simulated_growth": {"about": "Simulated every 25 °C. Growth is the metal's atoms a nm² in the last cycle, and counts from 0.15. It's unlimited, as in chemical vapour deposition, if it's over 30 or if a dose of the precursor by itself still deposits over a quarter as much after 200 to 1,900 s of it, on the shared steps, which lack any traps or routes that this cycle's add. That deposit may then still be changing, by tenfold or more. What one reactant deposits otherwise is named at about that share, and etching is a net loss of the metal. Such rates assume an endless supply of gas. Self-limited growth needn't be saturated, since the cycle may clear the residues that stop a reactant by itself. A window is where growth is self-limited, the metal's share of the deposit is within 9 at.% of the film's, the precursor doesn't go on depositing with its residues, and no foreign solid is named. One is named only if it's favoured at the end of every dose (in unlimited growth, of the precursor's), among the elements and the incomplete set of compounds, nearly all binary, that were calculated. The face also has to hold over one atom a nm² of each of its foreign elements, even if only in whole ligands, so a solid may be favoured within a window too. Of several, the one that gains most for each of its atoms is named, though another may be more stable. All four functionals put every checked deposition from a halide, a carbonyl or RuO4 too far uphill, by about half of its enthalpy's mean size, so a lack of growth, or etching, may be false even where they agree.", "doubt": "With no Hubbard U, rev-vdW-DF2 forms CoO from its elements with a static energy of -1.58 eV, 32% less in size than r²SCAN+rVV10's -2.33, so it may miss an oxide. The precursor's carbon has no sink in the model's main runs, so any that stays shuts the face, and limits the growth by assumption. A lack of deposition by the precursor alone, or a window's upper end, is therefore no sign that it's stable. In the other limit, if its carbon can also become graphite with no barrier, which may be too easy, the precursor alone first goes on depositing at 250 °C in rev-vdW-DF2. Only bare C atoms and chains become graphite, so any other fragments can jam the face, and delay that by over 100 K. Each functional takes free Co(Me-amd)2 at its own lowest spin, with 1 unpaired electron in rev-vdW-DF2, but 3 in r²SCAN+rVV10. On the face they all began from rev-vdW-DF2's spin, so one that favours another may bind it too weakly, by up to several tenths of an eV. Near or below the simulated amounts of C*, DFT's layers rebuild the face or react, so their saturation is unsure, and a real face may go on reacting.", "rev-vdW-DF2": {"outcomes": {"50 to 650 °C": "no growth of Co, with solid C favoured"}, "°C": [100, 150, 200, 250, 300, 350, 400], "Co in a cycle": [0, 0, 0.0073, 0, 0, 0, 0], "Co from the precursor alone, with no sink for its carbon": [0, 0, 0, 0, 0, 0, 0], "Co from the precursor alone, if its residues can form solids, and its carbon graphite, with no barrier": [0, 0, 0, 0.4, 1.8, 12, 78], "C left in broken ligands by its first dose": [12, 12, 12, 11, 9.8, 14, 14], "at_400_°C_where_the_cycles_give_no_growth": {"left_on_each_nm2": {"C*": 14}, "most_limiting_step": "None was found within a few cycles, but making CH3CH2OH* → CH3CH2O* + H* ten times faster both ways helps later. Over the last 20 of 200 more cycles the mean growth is 3.4e-06 with that haste, and 2.2e-07 without. No other step was followed so long."}}, "r²SCAN+rVV10": {"outcomes": {"50 °C": "no growth of Co", "75 °C": "self-limited growth, with solid C favoured", "100 to 600 °C": "no growth of Co, with solid C favoured", "625 to 650 °C": "self-limited growth, with solid C favoured"}, "°C": [100, 150, 200, 250, 300, 350, 400], "Co in a cycle": [0.0073, 0, 0, 0, 0, 0, 0.013], "Co from the precursor alone, with no sink for its carbon": [0.0061, 0, 0, 0, 0, 0, 0], "Co from the precursor alone, if its residues can form solids, and its carbon graphite, with no barrier": [0.0061, 0, 0, 0.0067, 0.32, 2.2, 9.3], "earlier_cycles_that_did_grow_where_the_last_doesn't,_if_ten_or_more": {"100 °C": 37}, "C left in broken ligands by its first dose": [12, 12, 12, 12, 12, 8.2, 9.5], "at_50_°C_where_the_cycles_give_no_growth": {"left_on_each_nm2": {"H*": 3.5, "CH3NC(CH3)NCH*": 3.1}, "most_limiting_step": "CH3NC(CH3)NCH2* → CH3NC(CH3)NCH2(g), in the dose and purge of CH3CH2OH. Its barrier on the bare face is 2.63 eV. Made ten times faster both ways, it raises the growth a few cycles later from 0.0016 to 0.0025, the most of 2 tried that pile up no residue. Over the last 20 of 200 more cycles the mean growth is 0.0043 with that haste, and 0.0012 without."}}, "optB88-vdW": {"outcomes": {"50 to 650 °C": "no growth of Co, with solid C favoured"}, "°C": [100, 150, 200, 250, 300, 350, 400], "Co in a cycle": [0, 0, 0, 0, 0, 0, 0], "Co from the precursor alone, with no sink for its carbon": [0, 0, 0, 0.02, 0, 0, 0], "Co from the precursor alone, if its residues can form solids, and its carbon graphite, with no barrier": [0, 0, 0, 0.052, 0.79, 2.6, 14], "C left in broken ligands by its first dose": [12, 12, 12, 12, 10, 11, 14], "at_400_°C_where_the_cycles_give_no_growth": {"left_on_each_nm2": {"C*": 14, "C2*": 0.1}, "most_limiting_step": "CH3CH2OH* → CH3CH2O* + H*, in the dose and purge of CH3CH2OH. Its barrier on the bare face is 0.79 eV. Made ten times faster both ways, it raises the growth a few cycles later from 2.9e-05 to 8.4e-05, the most of 3 tried that pile up no residue. Over the last 20 of 200 more cycles the mean growth is 0.00052 with that haste, and 1.4e-05 without."}}, "RPBE": {"outcomes": {"50 to 650 °C": "no growth of Co"}, "°C": [100, 150, 200, 250, 300, 350, 400], "Co in a cycle": [0, 0, 0, 0, 0, 0, 0], "Co from the precursor alone, with no sink for its carbon": [0, 0, 0, 0, 0, 0, 0], "Co from the precursor alone, if its residues can form solids, and its carbon graphite, with no barrier": [0, 0, 0, 0, 0, 0, 0], "C left in broken ligands by its first dose": [0, 0, 0, 0, 0, 0, 0], "at_400_°C_where_the_cycles_give_no_growth": {"left_on_each_nm2": {}}}, "rev-vdW-DF2, if every adsorbate crowds every other": {"50 to 650 °C": "no growth of Co, with solid C favoured"}}, "one_simulated_cycle": {"about": "Cycle 100 of rev-vdW-DF2's simulation at 400 °C, on each nm². Only the largest amounts are given.", "doses": [{"dose": "Co(Me-amd)2", "gases_given_off_less_taken_up": {}, "left_after_its_purge": {"C*": 14}}, {"dose": "CH3CH2OH", "gases_given_off_less_taken_up": {"H2(g)": 0.076, "CH3CH2OH(g)": -0.076, "CH3CHO(g)": 0.075}, "left_after_its_purge": {"C*": 14}}]}, "simulated_window_up_to_400_°C": {"rev-vdW-DF2": "none", "r²SCAN+rVV10": "none", "optB88-vdW": "none", "RPBE": "none", "agreement": "No functional has one.", "rev-vdW-DF2, if every adsorbate crowds every other": "none", "rev-vdW-DF2, if the steps whose tops weren't found have no barrier": "none", "self-limited growth, without the window's other conditions": {"rev-vdW-DF2": "none", "r²SCAN+rVV10": "75 °C", "optB88-vdW": "none", "RPBE": "none"}}}